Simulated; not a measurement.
{"property": "adsorption energy beyond DFT", "adsorbate": "H2O", "adsorbate_name": "water", "adsorbate_formula": "H2O", "surface": "bare Pd(111)", "series": ["Adsorption of the hydrides of C, N, O and F on bare Pd(111), changing the element", "Adsorption of water and the alcohols, ROH, on bare Pd(111), changing the group R", "Adsorption of OHx on bare Pd(111), changing the number of H", "Adsorption of oxidants on bare Pd(111), changing the oxidant", "Adsorption of H2O on the close-packed faces of bare metals, changing the metal"], "definition": "The energy of the slab with one adsorbate, less those of the relaxed clean slab and the free adsorbate, so that a negative one means binding. It has no zero-point, thermal or spin–orbit term.", "slab": "The slab was cut from the bulk crystal, with 4 atomic layers. The lowest 2 are held at the bulk's places. Its cell has 64 Pd, and one adsorbate on one side, which is 0.95 per nm².", "structures": "A value beyond DFT is from single points on r²SCAN+rVV10's lattice and structures, and not at its own minimum. The structure with the adsorbate is the lowest found in which it stays whole, from poses that learned potentials proposed. Its O is bonded to 1 Pd of the surface.", "methods": {"RPA": "Exact exchange and the RPA's correlation on PBEsol's orbitals, with PAW, cutoffs of 570 eV for the orbitals and 200 eV for the response, and the DFT code's own corrections for that cutoff and for the mesh. It takes the whole slab, without spin, in a cell 22 Å high, with a shifted 2×2 mesh, and the free adsorbate in a box. The slab has Fermi–Dirac smearing of 0.1 eV.", "the functionals": "Plane-wave PAW DFT, with a dipole correction and Gaussian smearing of 0.2 eV, extrapolated to none. r²SCAN+rVV10 relaxed the slabs at a cutoff of 570 eV with a shifted 2×2 mesh, and their energies are single points with a shifted 3×3 mesh. rev-vdW-DF2, vdW-DF2 and RPBE each relaxed the lowest structure and its references again, with no search of its own (so a looser form may be lower in it) and with the slab scaled to its own lattice, at 510 eV (570 for vdW-DF2). The free adsorbate is in a box, at Γ with 0.01 eV of smearing. The DFT code's cutoffs are the middle of a smooth edge, and its single points have its search for lower electronic states. The slab's runs have no spin, though r²SCAN+rVV10 would lower the clean one's free energy at this smearing by 0.43 eV by making it magnetic, which is probably an artefact."}, "known_errors": {"beyond DFT": "Against 16 measured energies of NH₃ and small organic molecules on Cu, Ag, Au and Pt, RPA erred by 0.12 eV (18%) on average, and missed our marks for changes between like cases; r²SCAN+rVV10 erred by 0.22 eV (31%) in the same cases. In tests of convergence alone, a finer mesh or a higher response cutoff moved the RPA by 0.01 eV (1%) on average.", "the functionals": "Against 16 measured energies of NH₃ and small organic molecules on Cu, Ag, Au and Pt, r²SCAN+rVV10 failed our check. It missed them by 0.22 eV on average (31% of their mean), always binding too strongly, and changes between like cases by 0.22 eV (42%). The other methods' errors in the energies were 11% in rev-vdW-DF2, 34% in vdW-DF2 and 55% in RPBE (4 cases). Against the RPA on its own structures, on Cu, Ru, Mo and TiN, r²SCAN+rVV10 bound molecules more strongly by 0.42 eV on average (44%, in 38 cases), and atoms and radicals by 0.45 eV (12%, in 17). rev-vdW-DF2 did so by 21% and 13%. In 70 random cases, two searches that were at least as thorough as this one differed by over 0.05 eV in five (by up to 1.2 eV, or about 50%), and in a sixth only one of them found a minimum with the molecule whole. So a lower structure is missed in a few per cent or more. In 25 cases, 1.3 to 2 times the area moved the energy by 0.02 eV on average (1%), and 0.19 at most. On ten metallic faces two more held layers moved CO's and O's energies by 0.06 eV on average (2%), and by 0.13 at most."}, "adsorption_energy_eV": {"RPA": -0.29, "r²SCAN+rVV10": -0.52, "rev-vdW-DF2": -0.4, "vdW-DF2": -0.31, "RPBE": -0.07}, "agreement": "All the methods agree on the sign.", "structure": {"about": "In Å, from the slab's nearest atom, with z along the outward normal.", "cell_ang": [[11.004, 0.0, 0.0], [-5.502, 9.529, 0.0], [0.0, 0.0, 24.0]], "adsorbate": ["O -0.12 -0.13 2.32", "H 0.04 -1.07 2.45", "H -1.07 -0.01 2.45"], "nearest_atoms_of_the_slab": ["Pd 0.00 0.00 0.00", "Pd -2.77 -0.01 -0.05", "Pd 1.38 -2.40 -0.05", "Pd -1.39 -2.40 -0.05", "Pd -1.39 2.39 -0.05", "Pd 2.76 -0.01 -0.05", "Pd 1.38 2.39 -0.05", "Pd -0.01 -4.77 -0.04", "Pd -4.13 -2.39 -0.04", "Pd -4.13 2.38 -0.04"]}, "run_times": ["the RPA on PBEsol's orbitals, in the DFT code, 2 runs (64 to 67 atoms): 183 to 189 s each on one H100.", "the RPA on PBEsol's orbitals, for the free adsorbate, in the DFT code (3 atoms): 14 s on one H200."]}